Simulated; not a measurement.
{"material": "GaN, as a (0001) film at -2% biaxial strain", "series": ["Wurtzites, in a cell of 48 formula units, as a film at -2% strain: the host changes", "GaN, in a cell of 48 formula units, as a film: the strain changes"], "method": "Plane-wave PAW DFT in our DFT code, with static nuclei, in a neutral periodic cell of 48 formula units, Ga48N48. Structures were searched with the learned potential PET-MAD, which also proposed the steps, and relaxed on r²SCAN+rVV10's forces at the k-point (¼, ¼, ¼). Values in r²SCAN, PBEsol and LDA are each relaxed again in that functional, on its own lattice, and HSE06's are single points on the r²SCAN+rVV10 structures. Energies, gaps and charges are taken on four k-points that include Γ, after a search for lower electronic states, which also tries spin in the main method, and in the others if the gap is narrow. A gap is between the last filled and the first empty level there, a defect's included. The smooth cutoff is centred at 570 eV, or 510 eV in HSE06. The film is a bulk cell with no surfaces, whose plane is held at this strain from the same composition's stress-free wurtzite phase (positive is tensile). Its height is free. The RPA (with screening to 400 eV) is a single point on r²SCAN's orbitals, with the r²SCAN+rVV10 structures folded back to their small cells (8×8×5 k-points for 4 atoms). Coordinations are Hoppe's effective ones, with their weighted bond lengths. Uniform reversal is a climbing elastic band on which the columns of atoms along c are held in step. The atoms are otherwise free. A barrier is its top over the starting state. That top wasn't tested for a second unstable direction, so a lower way may lie beside it. The polarisation is half the charge that a reversal moves along c, by Berry phases. Those phases, and the images' and the reversed state's energies, are at (¼, ¼, ¼). The steepest slope is the field along c at which the band's own path would run downhill throughout. Nothing is relaxed in a field, so it only estimates the intrinsic coercive field. Real films switch by nuclei and moving walls, at lower fields. The free path holds no atoms, and its barrier depends on the cell's size. It was searched with PET-MAD, on which its way between the saddles rests. The other methods have only the saddle that is highest in the main one.", "known_errors": ["The checks against measurements give mean differences, for r²SCAN+rVV10 unless another method is named. Our marks were set beforehand. A value's is in brackets, and changes between compositions or stresses have to be within 50% of their size, with 80% going the right way.", "The polarisation, against the remanent one of AlScN, AlBN, AlYN, AlGdN, GaScN and ZnMgO films: 7% off on 15 values (mark 10%); the changes are 37% off; 6 of 6 go the right way. This met our marks.", "The steepest slope of a uniform reversal's energy against its polarisation, in stress-free cells, against alloy films' coercive fields: 4.0 times as large on 9 values (mark 50%). This missed our marks. In clamped AlScN it's 6 times. Films switch by nuclei and moving walls.", "That slope's relative changes, against those of coercive fields: the changes are 39% off; 12 of 14 go the right way. This met our marks.", "Barriers have no measured values. Other dopants weren't checked, nor the effects of vacancies.", "VASP's r²SCAN+rVV10 differs by 1% on 6 barriers (of 228 meV per formula unit on average).", "In undoped crystals, on 24 barriers (of 409 meV per formula unit on average), the differences from the RPA are 3% for r²SCAN+rVV10, 4% for r²SCAN, 8% for PBEsol, 4% for LDA and 2% for HSE06.", "The free path is searched twice, the second time harder, and the lower sound one is kept. ", "Our DFT code warns that the Berry phases' mesh is coarse, but 2×2×4 k-points changed 7 polarisations by 0.2% at most.", "Another quasi-random arrangement of the dopants changed 12 uniform barriers by 4% on average, and 19 meV per formula unit at most."], "starting_state": {"r²SCAN+rVV10": {"a_A": 3.113, "c_A": 5.225, "c_over_a": 1.678, "mean_u": 0.3715, "least_and_most_buckling_of_a_column_A": [0.67, 0.67], "volume_per_cation_site_A3": 21.93, "by_element": {"Ga": {"coordination": 4.0, "bond_A": 1.924, "bader_charge_e": 1.68}, "N": {"coordination": 4.0, "bond_A": 1.924, "bader_charge_e": -1.68}}, "mean_stress_in_the_plane_GPa": -9.8}, "gap_eV": {"r²SCAN+rVV10": 2.44, "HSE06": 3.35}}, "uniform_reversal": {"by the layered hexagonal structure": {"motion": "Each buckled layer flattens, and buckles the other way.", "barrier_meV_per_formula_unit": {"r²SCAN+rVV10": 705.4, "r²SCAN": 683.9, "PBEsol": 672.4, "LDA": 710.8, "HSE06": 693.9, "RPA@r²SCAN": 721.7}, "polarisation_uC_per_cm2": {"r²SCAN+rVV10": 142.6, "r²SCAN": 142.0, "PBEsol": 141.9, "LDA": 145.2}, "steepest_slope_as_a_field_there_and_back_MV_per_cm": {"r²SCAN+rVV10": [55.0, 55.0], "r²SCAN": [52.3, 52.3], "PBEsol": [52.3, 52.4], "LDA": [55.9, 55.9]}, "reversed_state's_energy_meV_per_formula_unit": {"r²SCAN+rVV10": 0.0, "r²SCAN": 0.0, "PBEsol": 0.0, "LDA": 0.0}, "r²SCAN+rVV10": {"anions'_mean_travel_against_the_cations_A": 1.343, "effective_charge_of_an_anion_over_that_travel_e": -2.91, "images": {"charge_switched_uC_per_cm2": [0.0, 14.9, 31.7, 49.1, 66.3, 83.4, 100.4, 117.3, 133.7, 142.6, 166.7, 184.8, 201.9, 219.0, 236.8, 253.6, 269.8, 285.2], "energy_meV_per_formula_unit": [0.0, 31.4, 121.6, 244.4, 373.6, 494.1, 593.8, 664.5, 700.8, 706.0, 668.5, 593.9, 493.9, 373.2, 239.9, 120.6, 33.8, 0.0], "largest_force_left_eV_per_A": 0.02}}, "top": {"r²SCAN+rVV10": {"a_A": 3.113, "c_A": 5.287, "c_over_a": 1.698, "mean_u": 0.5, "least_and_most_buckling_of_a_column_A": [0.0, 0.0], "volume_per_cation_site_A3": 22.19, "by_element": {"Ga": {"coordination": 3.0, "bond_A": 1.797, "bader_charge_e": 1.7}, "N": {"coordination": 3.0, "bond_A": 1.797, "bader_charge_e": -1.7}}, "mean_stress_in_the_plane_GPa": -33.2}, "gap_eV": {"r²SCAN+rVV10": 2.89, "HSE06": 3.77}}}}, "lowest_free_path_found": {"search": "PET-MAD relaxed 10 paths, towards 1 reversed state. The one that was kept, by its r²SCAN+rVV10 top, began as the route by the layered hexagonal structure, taken by single columns. It has 22 high summits in PET-MAD, of which r²SCAN+rVV10 refined 1.", "barrier_meV_per_formula_unit": {"r²SCAN+rVV10": 141.5, "r²SCAN": 133.8, "PBEsol": 132.8, "LDA": 142.3, "HSE06": 131.4}, "r²SCAN+rVV10": {"barrier_eV_per_cell": 6.79, "barrier_over_the_lowest_uniform_one": 0.2, "columns_at_the_top": {"under a fifth of the way": 18, "on their way": 1, "over four fifths of the way": 5}}, "top": {"r²SCAN+rVV10": {"a_A": 3.113, "c_A": 5.341, "c_over_a": 1.716, "mean_u": 0.4293, "least_and_most_buckling_of_a_column_A": [-0.72, 0.73], "volume_per_cation_site_A3": 22.42, "by_element": {"Ga": {"coordination": 3.9, "bond_A": 1.915, "bader_charge_e": 1.68}, "N": {"coordination": 3.9, "bond_A": 1.915, "bader_charge_e": -1.68}}, "mean_stress_in_the_plane_GPa": -12.0}, "gap_eV": {"r²SCAN+rVV10": 2.44, "HSE06": 3.35}}}, "changes": {"from": "GaN, as a (0001) film at 0% biaxial strain", "the barrier to uniform reversal by the layered hexagonal structure, in meV per formula unit": {"r²SCAN+rVV10": 119.1, "r²SCAN": 106.6, "PBEsol": 113.4, "LDA": 123.4, "HSE06": 109.8, "RPA@r²SCAN": 124.0, "methods_agree_on_the_sign": "yes"}, "the barrier on the lowest free path found, in meV per formula unit": {"r²SCAN+rVV10": 13.5, "r²SCAN": 12.4, "PBEsol": 12.7, "LDA": 13.9, "HSE06": 11.9, "methods_agree_on_the_sign": "yes"}, "the polarisation that reverses by the layered hexagonal structure, in μC/cm²": {"r²SCAN+rVV10": 8.4, "r²SCAN": 8.4, "PBEsol": 8.3, "LDA": 8.6, "methods_agree_on_the_sign": "yes"}}, "r²SCAN+rVV10_structure_at_the_top_by_the_layered_hexagonal_structure": {"cell_A": [[9.34, 0.0, 0.0], [0.0, 10.785, 0.0], [0.0, 0.0, 10.574]], "fractional_positions": {"Ga": "0.0000 0.0000 0.9679; 0.1667 0.2500 0.9679; 0.0000 0.1667 0.2179; 0.1666 0.4167 0.2179; 0.0000 0.0000 0.4679; 0.1667 0.2500 0.4679; 0.0000 0.1667 0.7179; 0.1666 0.4167 0.7179; 0.0000 0.5000 0.9679; 0.1667 0.7500 0.9679; 0.0000 0.6667 0.2179; 0.1666 0.9167 0.2179; 0.0000 0.5000 0.4679; 0.1667 0.7500 0.4679; 0.0000 0.6667 0.7179; 0.1666 0.9167 0.7179; 0.3334 0.0000 0.9679; 0.5000 0.2500 0.9679; 0.3333 0.1667 0.2179; 0.5000 0.4167 0.2179; 0.3334 0.0000 0.4679; 0.5000 0.2500 0.4679; 0.3333 0.1667 0.7179; 0.5000 0.4167 0.7179; 0.3334 0.5000 0.9679; 0.5000 0.7500 0.9679; 0.3333 0.6667 0.2179; 0.5000 0.9167 0.2179; 0.3334 0.5000 0.4679; 0.5000 0.7500 0.4679; 0.3333 0.6667 0.7179; 0.5000 0.9167 0.7179; 0.6667 0.0000 0.9679; 0.8334 0.2500 0.9679; 0.6666 0.1667 0.2179; 0.8333 0.4167 0.2179; 0.6667 0.0000 0.4679; 0.8334 0.2500 0.4679; 0.6666 0.1667 0.7179; 0.8333 0.4167 0.7179; 0.6667 0.5000 0.9679; 0.8334 0.7500 0.9679; 0.6666 0.6667 0.2179; 0.8333 0.9167 0.2179; 0.6667 0.5000 0.4679; 0.8334 0.7500 0.4679; 0.6666 0.6667 0.7179; 0.8333 0.9167 0.7179", "N": "0.0000 0.0000 0.2179; 0.1667 0.2500 0.2179; 0.0000 0.1667 0.4679; 0.1667 0.4167 0.4679; 0.0000 0.0000 0.7179; 0.1667 0.2500 0.7179; 0.0000 0.1667 0.9679; 0.1666 0.4167 0.9679; 0.0000 0.5000 0.2179; 0.1667 0.7500 0.2179; 0.0000 0.6667 0.4679; 0.1666 0.9167 0.4679; 0.0000 0.5000 0.7179; 0.1667 0.7500 0.7179; 0.0000 0.6667 0.9679; 0.1666 0.9167 0.9679; 0.3333 0.0000 0.2179; 0.5000 0.2500 0.2179; 0.3333 0.1667 0.4679; 0.5000 0.4167 0.4679; 0.3333 0.0000 0.7179; 0.5000 0.2500 0.7179; 0.3333 0.1667 0.9679; 0.5000 0.4167 0.9679; 0.3333 0.5000 0.2179; 0.5000 0.7500 0.2179; 0.3333 0.6667 0.4679; 0.5000 0.9167 0.4679; 0.3333 0.5000 0.7179; 0.5000 0.7500 0.7179; 0.3333 0.6667 0.9679; 0.5000 0.9167 0.9679; 0.6667 0.0000 0.2179; 0.8333 0.2500 0.2179; 0.6667 0.1667 0.4679; 0.8333 0.4167 0.4679; 0.6667 0.0000 0.7179; 0.8333 0.2500 0.7179; 0.6667 0.1667 0.9679; 0.8333 0.4167 0.9679; 0.6667 0.5000 0.2179; 0.8333 0.7500 0.2179; 0.6667 0.6667 0.4679; 0.8333 0.9167 0.4679; 0.6667 0.5000 0.7179; 0.8333 0.7500 0.7179; 0.6667 0.6667 0.9679; 0.8333 0.9167 0.9679"}}, "run_times": ["one route's r²SCAN+rVV10 relaxations and elastic bands in our DFT code, with starts and steps from PET-MAD (96 atoms): 2,009 s on 4 vCPUs (AMD EPYC).", "a search for paths with PET-MAD, and its r²SCAN+rVV10 saddles in our DFT code (96 atoms): 2,387 s on 8 vCPUs (AMD EPYC).", "a search for paths with PET-MAD, and its r²SCAN+rVV10 saddles in our DFT code (96 atoms): 3,664 s on 16 vCPUs (AMD EPYC).", "r²SCAN+rVV10 single points in our DFT code, with a search for lower electronic states and Bader charges (96 atoms): 130 s on 16 vCPUs (AMD EPYC).", "the phases, bands and saddle relaxed again in r²SCAN, in our DFT code, with steps from PET-MAD (96 atoms): 482 s on 16 vCPUs (AMD EPYC).", "r²SCAN single points in our DFT code, with a search for lower electronic states (96 atoms): 35 s on 16 vCPUs (AMD EPYC).", "the phases, bands and saddle relaxed again in PBEsol, in our DFT code, with steps from PET-MAD (96 atoms): 184 s on 16 vCPUs (AMD EPYC).", "PBEsol single points in our DFT code, with a search for lower electronic states (96 atoms): 32 s on 16 vCPUs (AMD EPYC).", "the phases, bands and saddle relaxed again in LDA, in our DFT code, with steps from PET-MAD (96 atoms): 322 s on 16 vCPUs (AMD EPYC).", "LDA single points in our DFT code, with a search for lower electronic states (96 atoms): 25 s on 16 vCPUs (AMD EPYC).", "HSE06 single points in our DFT code, with a search for lower electronic states (96 atoms): 30 s on one H200.", "single point with r²SCAN, then the RPA, in our DFT code, 3 runs (4 atoms): 12 to 14 s each on one H200.", "r²SCAN+rVV10 single points in our DFT code, with a search for lower electronic states and Berry phases (96 atoms): 183 s on 8 vCPUs (AMD EPYC).", "r²SCAN single points in our DFT code, with a search for lower electronic states and Berry phases (96 atoms): 117 s on 16 vCPUs (AMD EPYC).", "PBEsol single points in our DFT code, with a search for lower electronic states and Berry phases (96 atoms): 79 s on 16 vCPUs (AMD EPYC).", "LDA single points in our DFT code, with a search for lower electronic states and Berry phases (96 atoms): 67 s on 16 vCPUs (AMD EPYC)."]}